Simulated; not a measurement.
{"material": "amorphous C₆₂H₃₈ at 2.110 g/cm³", "family": "covalent amorphous films", "design": {"base": "C", "second": "H", "second_percent": 38, "third": null, "third_percent": 0, "fourth": null, "fourth_percent": 0, "packing": 82}, "nominal_atomic_percent": {"C": 62.0, "H": 38.0}, "method": "One cell of this glass, which learned potentials quenched from the melt and DFT then relaxed. One cell's values scatter about the glass's. Springs hindered gas molecules from forming while it was hot, and where there is Si they also hinder any O from bonding to C or H. The density is an input. So fast a quench leaves far more dangling bonds than a real film has, and the composition may really crystallise or unmix. VASP then calculated the cells in r²SCAN+rVV10 at one k-point, without spin. A cell counts as relaxed if no force is over 0.15 eV/Å. A learned potential proposes how the ions follow a strain or a field, and directions in which it slides are pinned. That can leave one cell's modulus a fifth too high. The moduli are Voigt's averages, an upper bound. Neighbours are counted within 0.4 Å of the sum of their covalent radii but not across four-membered rings, and their means are over the atoms other than hydrogen. The mean bond length averages each kind of bond's median, and leaves out bonds to hydrogen. The formation energy is from the elements' crystals and molecules, whose runs had their own cutoff and k-meshes, with no correction. The electrons' responses are plain r²SCAN's. The spectrum is of independent electrons on a finer mesh, with the empty bands raised by HSE06's shift. The index is at 633 nm, from ε∞ in a finite field, with that spectrum's dispersion. A defect's absorption can pull a cell's index below √ε∞.", "check_against_measurements": {"summary": "Against measurements on deposited films, at their measured densities, this method's mean error, and its root-mean-square error in a change, were: Young's modulus 15% high and 31% (9 cases, and 4 with no value); index 31% high and 76% (10 cases, and 7 with no value); dielectric constant κ 4% low and 23% (13 cases, and 1 with no value). Over amorphous materials of all sorts, they were 1% high and 2% for 50 bond lengths, and 1% high and 13% for 53 coordination numbers. The index did no better than predicting no change. No formation energy or thermal conductivity was compared.", "properties": {"Young's modulus": {"bar": "missed, with an error in a change of 31%, against a bar of 22% and 143% for predicting no change", "least_change_taken_as_resolved": "37%"}, "dielectric constant κ": {"bar": "missed, with an error in a change of 23%, against a bar of 15% and 40% for predicting no change", "least_change_taken_as_resolved": "27%"}, "mean bond length": {"bar": "missed, with an error in a change of 2.7% among films, against a bar of 2% and 22% for predicting no change", "least_change_taken_as_resolved": "4%"}, "mean coordination number": {"bar": "missed, with an error in a change of 13% (15% among films), against a bar of 10% and 69% for predicting no change", "least_change_taken_as_resolved": "17%"}}, "failed": {"refractive index": "an error in a change of 76%, against a bar of 3.5% and 18% for predicting no change"}}, "atoms_in_the_cell": {"C": 85, "H": 52}, "density_g_per_cm3": 2.11, "youngs_modulus_gpa": 173.247, "mean_coordination": 3.412, "mean_bond_length_angstrom": 1.467, "formation_energy_ev_per_atom": 0.178, "pressure_gpa": 16.132, "bulk_modulus_gpa": 148.872, "shear_modulus_gpa": 66.325, "hse06_gap_between_levels_at_gamma_ev": 0.532, "failures": ["It gave no response to a field. The electrons didn't reach self-consistency."], "structure_from_the_learned_potential": {"cubic_cell_side_angstrom": 9.453, "positions_angstrom": {"C": [[7.299, 7.028, 6.369], [0.477, 5.389, 3.101], [8.959, 3.597, 1.829], [2.1, 3.515, 6.899], [6.333, 7.151, 7.624], [3.136, 8.661, 3.083], [6.742, 2.871, 1.309], [4.176, 5.56, 1.321], [1.754, 7.103, 1.885], [5.331, 7.696, 0.871], [4.297, 8.282, 9.391], [2.091, 6.664, 4.336], [5.304, 2.168, 3.073], [2.103, 5.044, 7.064], [0.341, 1.455, 2.176], [8.76, 8.767, 1.933], [7.687, 9.362, 5.647], [2.838, 4.217, 3.979], [9.355, 5.036, 4.37], [3.304, 3.426, 8.964], [3.305, 3.296, 0.973], [4.942, 6.512, 7.587], [4.453, 4.082, 1.536], [3.877, 0.314, 3.274], [6.263, 7.17, 5.249], [0.224, 0.29, 7.563], [2.369, 1.376, 8.488], [6.617, 2.296, 2.575], [3.463, 1.821, 1.256], [6.511, 5.989, 2.235], [2.583, 8.238, 1.866], [0.155, 4.794, 1.869], [6.947, 4.101, 6.98], [8.203, 5.918, 6.785], [0.973, 7.574, 9.119], [5.311, 0.778, 6.914], [3.519, 3.075, 4.695], [5.235, 6.142, 5.193], [7.709, 2.599, 3.385], [8.33, 4.332, 4.918], [5.324, 6.484, 1.451], [9.1, 2.594, 2.892], [8.051, 4.183, 9.157], [6.663, 1.082, 7.47], [2.911, 8.901, 0.539], [3.244, 5.19, 6.065], [6.02, 3.419, 4.913], [3.432, 3.576, 6.119], [9.048, 8.508, 7.391], [4.471, 3.638, 8.275], [4.399, 1.282, 2.303], [2.96, 7.905, 4.377], [7.025, 9.262, 4.342], [8.07, 8.303, 6.38], [9.417, 7.433, 8.179], [2.972, 0.967, 0.382], [4.476, 5.98, 6.273], [1.758, 8.686, 9.072], [2.734, 5.345, 4.688], [4.962, 2.813, 4.238], [8.007, 3.393, 0.839], [5.688, 3.842, 8.961], [1.099, 6.668, 0.712], [0.328, 5.524, 0.68], [7.641, 8.079, 1.848], [6.542, 7.866, 3.952], [8.981, 0.596, 1.252], [1.388, 6.437, 3.075], [8.194, 4.525, 6.365], [9.029, 1.512, 7.059], [2.118, 2.882, 8.292], [5.652, 3.566, 0.841], [1.383, 0.307, 8.294], [7.315, 7.1, 2.886], [7.359, 3.426, 4.408], [5.826, 3.747, 6.265], [2.471, 8.827, 5.49], [1.455, 0.369, 5.025], [6.895, 4.068, 8.337], [3.904, 7.44, 8.185], [7.726, 1.199, 6.388], [9.021, 5.18, 8.99], [4.615, 3.51, 6.901], [8.886, 6.149, 7.952], [6.575, 8.514, 0.931]], "H": [[2.937, 2.167, 4.563], [5.555, 8.025, 3.509], [1.359, 6.85, 5.127], [2.346, 5.305, 8.087], [1.787, 0.78, 4.088], [0.318, 2.94, 3.673], [2.429, 4.08, 3.001], [1.208, 5.58, 6.788], [1.317, 3.187, 6.226], [4.949, 5.704, 4.254], [2.338, 3.658, 1.342], [8.225, 6.71, 3.321], [3.553, 8.126, 7.427], [4.786, 9.171, 9.003], [3.309, 9.369, 5.916], [6.629, 1.988, 8.057], [3.045, 6.839, 8.437], [7.182, 5.489, 1.536], [6.175, 0.488, 4.334], [2.065, 8.215, 6.292], [0.456, 9.408, 4.899], [5.181, 9.194, 6.636], [0.321, 5.641, 5.154], [3.45, 5.808, 2.092], [4.576, 1.009, 7.662], [9.029, 4.034, 6.872], [6.983, 0.315, 8.166], [5.079, 0.705, 1.675], [7.466, 2.001, 5.726], [3.959, 7.589, 4.645], [5.098, 1.373, 6.034], [3.122, 1.159, 7.728], [5.691, 7.982, 5.722], [7.01, 8.573, 9.389], [3.637, 5.715, 0.391], [0.815, 0.799, 2.881], [4.544, 3.951, 2.593], [4.993, 5.671, 8.271], [1.211, 3.183, 8.827], [0.031, 8.476, 2.679], [0.053, 0.471, 0.319], [7.69, 0.227, 3.59], [8.035, 1.045, 0.984], [4.214, 0.47, 4.285], [8.85, 2.182, 7.906], [6.229, 5.217, 2.948], [6.345, 0.111, 1.138], [6.193, 8.209, 7.763], [1.158, 1.925, 1.64], [1.411, 1.19, 5.715], [6.837, 6.792, 8.51], [0.196, 2.066, 6.372]]}}, "structure_relaxed_by_dft": {"cubic_cell_side_angstrom": 9.453, "positions_angstrom": {"C": [[7.28, 7.018, 6.387], [0.508, 5.375, 3.096], [8.969, 3.596, 1.83], [2.107, 3.498, 6.89], [6.322, 7.151, 7.633], [3.14, 8.672, 3.086], [6.77, 2.818, 1.302], [4.204, 5.558, 1.328], [1.776, 7.099, 1.878], [5.369, 7.688, 0.867], [4.325, 8.291, 9.392], [2.083, 6.68, 4.344], [5.328, 2.148, 3.069], [2.078, 5.035, 7.038], [0.396, 1.485, 2.049], [8.767, 8.783, 2.018], [7.656, 9.357, 5.679], [2.869, 4.232, 3.967], [9.395, 5.003, 4.372], [3.313, 3.448, 8.956], [3.317, 3.312, 0.968], [4.929, 6.523, 7.587], [4.469, 4.076, 1.534], [3.843, 0.359, 3.271], [6.249, 7.177, 5.268], [0.207, 0.289, 7.585], [2.368, 1.375, 8.476], [6.648, 2.238, 2.581], [3.487, 1.836, 1.224], [6.524, 5.978, 2.263], [2.605, 8.238, 1.866], [0.163, 4.791, 1.864], [6.979, 4.114, 6.978], [8.183, 5.897, 6.791], [1.01, 7.552, 9.092], [5.269, 0.754, 6.896], [3.546, 3.079, 4.691], [5.201, 6.169, 5.196], [7.742, 2.549, 3.385], [8.379, 4.286, 4.92], [5.357, 6.476, 1.447], [9.136, 2.567, 2.866], [8.063, 4.177, 9.158], [6.611, 1.067, 7.486], [2.932, 8.909, 0.528], [3.242, 5.184, 6.067], [6.044, 3.429, 4.894], [3.449, 3.573, 6.124], [9.025, 8.512, 7.421], [4.497, 3.638, 8.283], [4.407, 1.284, 2.278], [2.936, 7.94, 4.387], [6.993, 9.263, 4.372], [8.054, 8.303, 6.404], [9.43, 7.418, 8.174], [2.99, 0.971, 0.359], [4.443, 6.004, 6.272], [1.78, 8.677, 9.055], [2.745, 5.354, 4.686], [4.985, 2.803, 4.238], [8.018, 3.366, 0.837], [5.719, 3.823, 8.972], [1.134, 6.648, 0.7], [0.356, 5.512, 0.674], [7.667, 8.068, 1.894], [6.521, 7.869, 3.966], [8.981, 0.562, 1.254], [1.397, 6.434, 3.07], [8.235, 4.494, 6.366], [8.985, 1.518, 7.124], [2.121, 2.879, 8.286], [5.676, 3.533, 0.859], [1.382, 0.304, 8.294], [7.316, 7.092, 2.926], [7.394, 3.391, 4.401], [5.839, 3.782, 6.254], [2.417, 8.877, 5.486], [1.387, 0.403, 5.004], [6.923, 4.057, 8.341], [3.909, 7.461, 8.182], [7.692, 1.199, 6.43], [9.038, 5.172, 8.987], [4.645, 3.516, 6.897], [8.88, 6.138, 7.965], [6.625, 8.493, 0.933]], "H": [[2.946, 2.177, 4.552], [5.537, 8.019, 3.506], [1.345, 6.849, 5.137], [2.297, 5.326, 8.061], [1.729, 0.851, 4.082], [0.357, 2.898, 3.654], [2.469, 4.099, 2.982], [1.175, 5.548, 6.737], [1.334, 3.149, 6.212], [4.914, 5.762, 4.239], [2.351, 3.666, 1.354], [8.216, 6.705, 3.391], [3.571, 8.169, 7.429], [4.829, 9.178, 9.007], [3.246, 9.439, 5.917], [6.554, 1.977, 8.069], [3.034, 6.874, 8.423], [7.21, 5.463, 1.585], [6.139, 0.488, 4.355], [2.013, 8.267, 6.296], [0.405, 9.409, 4.835], [5.156, 9.17, 6.599], [0.345, 5.621, 5.153], [3.498, 5.793, 2.124], [4.524, 0.962, 7.643], [9.066, 4.02, 6.896], [6.925, 0.301, 8.193], [5.084, 0.687, 1.661], [7.432, 2.0, 5.772], [3.929, 7.651, 4.697], [5.062, 1.36, 6.017], [3.106, 1.167, 7.695], [5.697, 7.997, 5.739], [7.097, 8.498, 9.4], [3.652, 5.731, 0.406], [1.053, 0.885, 2.664], [4.539, 3.933, 2.595], [4.965, 5.678, 8.262], [1.21, 3.191, 8.813], [0.027, 8.527, 2.792], [9.434, 0.355, 0.3], [7.681, 0.216, 3.629], [8.027, 1.015, 1.0], [4.113, 0.576, 4.292], [8.76, 2.131, 8.006], [6.205, 5.218, 2.975], [6.411, 0.107, 1.091], [6.192, 8.212, 7.782], [1.059, 2.043, 1.392], [1.293, 1.209, 5.713], [6.82, 6.768, 8.517], [0.153, 2.128, 6.485]]}}, "run_times": ["melt and quenches on learned NEPs in LAMMPS, and an anneal on PET-MAD-S 1.6, 6 runs (136 to 137 atoms): 8,337 to 12,046 s each on 4 vCPUs (AMD EPYC).", "r²SCAN+rVV10 relaxation in VASP, 6 runs (136 to 137 atoms): 287 to 2,231 s each on 16 vCPUs (AMD EPYC, Intel Xeon).", "r²SCAN response to a field in VASP, with no result, 3 runs: 66 to 5,298 s each on 16 vCPUs (AMD EPYC).", "r²SCAN+rVV10 elastic constants in VASP, 6 runs (136 to 137 atoms): 606 to 1,582 s each on 16 vCPUs (AMD EPYC).", "HSE06 levels in VASP, 4 runs (136 to 137 atoms): 56 to 141 s each on 16 vCPUs (AMD EPYC, Intel Xeon).", "r²SCAN optical spectrum in VASP, 4 runs (136 to 137 atoms): 307 to 1,002 s each on 16 vCPUs (AMD EPYC).", "r²SCAN response to a field in VASP (137 atoms): 1,262 s on 16 vCPUs (AMD EPYC).", "r²SCAN+rVV10 force constants in VASP (137 atoms): 1,347 s on 16 vCPUs (AMD EPYC)."]}